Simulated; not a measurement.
{"formula": "Ca3Cu2Ge2", "space_group": "Pbcm", "property": "plasma frequency and Fermi velocity", "method": {"name": "r²SCAN", "program": "The DFT code and BoltzTraP2 26.3.1", "known_error": "In our tests on 28 metals, its plasma frequencies missed the measured ones by 13% in the median and were mostly too high, most of all in the magnets Fe and FeSn, at 1.7 and 2.6 times the measured."}, "notes": ["BoltzTraP2 interpolated the bands from 432 irreducible k-points. The sums over the Fermi surface are at 300 K, without spin–orbit coupling. The plasma frequency is Drude's, unscreened. All electrons are taken to have one mean free path λ, which isn't calculated. Correlations that make electrons heavier are left out."], "caution": "Some of these results are doubtful; see the notes after them.", "structure": {"cell": {"a": 5.556, "b": 8.125, "c": 13.185}, "sites": [["Ca", "4d", 0.1552, 0.2426, 0.25], ["Ca", "8e", 0.3731, 0.6183, 0.6057], ["Cu", "8e", 0.1105, 0.5292, 0.0857], ["Ge", "4c", 0.1428, 0.25, 0], ["Ge", "4d", 0.3246, 0.5907, 0.25]], "relaxed_in": "r²SCAN", "starting_structure": "a calculated one from the Alexandria database"}, "values": {"plasma_frequency_eV": 0.71, "rms_fermi_velocity_1e5_m_per_s": 2.44, "resistivity_times_mean_free_path_1e-16_ohm_m2": 265, "lowest_plasma_frequency_eV": 0.39, "highest_plasma_frequency_eV": 0.93, "resistivity_times_mean_free_path_along_best_axis_1e-16_ohm_m2": 179, "resistivity_times_mean_free_path_along_worst_axis_1e-16_ohm_m2": 598}, "ground_state": {"method": "r²SCAN", "program": "dft", "energy_above_hull_meV_per_atom": 25, "magnetic_order": "none"}, "notes_on_the_results": {"notes": ["The plasma frequency is 0.93 eV along b, 0.71 along c and 0.39 along a, with a root mean square of 0.71. On their own k-mesh, these sums have 0.069 states per eV and atom at the Fermi level.", "The resistivity times λ is 179 × 10⁻¹⁶ Ω m² along b, 245 along c and 598 along a, with a harmonic mean of 265.", "In this method it has few carriers, whose number rests on a slight overlap of the bands, so these figures are only rough.", "The remaining notes are on the crystal's structure and ground state.", "The ground state's bands, in r²SCAN, touch or overlap only slightly, and that functional can close a real gap."]}, "run_times": {"this_property": ["r²SCAN single point with band energies, 7 runs (28 atoms, 105 k-points): from 27 s (bands at 32 k-points) to 3.6 min (bands at 320 k-points) on 16 vCPUs (Intel Xeon), summing to 13 min.", "BoltzTraP2, band interpolation and Boltzmann transport, 4 runs (28 atoms): from 2 s (8 bands, 75 irreducible k-points) to 4 s (8 bands, 177 irreducible k-points) on 4 vCPUs (Intel Xeon), summing to 12 s.", "Together these used 3.5 vCPU-hours."]}}